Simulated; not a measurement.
{"material": "amorphous SiO₂/largely crystalline HfO₂ with an oxide layer of 75% Ti and 25% Eu", "family": "dipole layers between amorphous silica and largely crystalline hafnia", "design": {"dopant": "Eu", "codopant": "Ti", "share": 75}, "added_cations_1e14_per_cm2": {"Eu": 1.81, "Ti": 5.44}, "method": "Learned potentials made this structure. NEP89 quenched the two films, and PET-MAD relaxed them, and then, with every mass set to 25 u, melted the middle of the stack at 5000 K, held it at 3200 K for 4.5 ps, cooled it to 1400 K in 9 ps and then to 100 K, and relaxed it. r²SCAN in VASP at 420 eV (PAW, Γ point, dipole correction) then relaxed it for up to 12 steps, towards 0.12 eV/Å. Atoms tagged 0 stayed where the potentials put them, and those tagged 2 moved as one body. A threshold shift is the vacuum step of a blank, which is the same stack with a layer of HfO₂, less this stack's. The learned potential is poor for open 4f shells, so it melted Y in place of Eu, and only the DFT relaxation tells the two apart. There Eu is trivalent, with its 4f electrons held in the core, so their levels are left out of the gap. Our DFT code has no PAW file of Eu, Gd or Yb with 4f in the core, so VASP calculated these cells. The undoped ones are our DFT code's.", "check_against_measurements": "This method missed its check: for six elements, differences between mean shifts were 0.32 V off, where 0.25 was allowed and predicting no change gives 0.44. That supports a large change's direction, and not its size. The other quantities are unchecked. No measured shift was compared for Eu. Measured with Ti alone, in other stacks: about +0.25 V for 1 nm of its oxide (Maeng et al., Applied Physics Letters 96, 082905, 2010).", "limits": "There is no silicon channel, gate metal or fixed charge, and the layer was put at the interface by hand. The potentials have no explicit long-range electrostatics. PET-MAD's energies favour large dipoles more than r²SCAN's do, so it probably exaggerates differences between layers. The slab's free faces can set its gap. The melt's height is fixed by an assumed volume for each oxide, which the added thickness mostly repeats.", "note": "This is one small glass. Its step scatters from glass to glass by 0.6 to 1.2 V, depending on the layer, so only the mean of many is a prediction. A state's shares are of its weight inside VASP's PAW spheres, and another division would give other shares.", "zero_of_the_shifts": "The blank only adds HfO₂ to HfO₂, which should shift nothing, yet its vacuum step lies 0.26 ± 0.05 V from that of the stack with no layer, for an unknown cause. So the zero of these shifts is unsure by about that much, and those from the blank were mostly more negative than the measured ones. This layer's mean shift is negative from the blank and positive from the stack with no layer, so the calculation doesn't show which way it moves a threshold.", "threshold_shift_of_all_cells_V": {"mean": -0.197, "standard_error": 0.057, "cells": 125, "mean_from_the_stack_with_no_layer": 0.061}, "r2SCAN": {"vacuum_step_hafnia_less_silica_eV": -0.981, "slab_gap_eV": 2.463, "highest_filled_state_shares": {"Si": 0.0, "O": 0.91, "Hf": 0.09, "Ti": 0.0, "Eu": 0.0}, "lowest_empty_state_shares": {"Si": 0.0, "O": 0.09, "Hf": 0.02, "Ti": 0.89, "Eu": 0.0}, "threshold_shift_V": -1.102, "largest_force_left_eV_per_angstrom": 0.081, "dopants": {"Eu": {"effective_coordination_number": 5.24, "oxygen_bond_angstrom": 2.317, "share_of_its_oxygens_on_Si": 0.2, "share_of_its_oxygens_on_Hf": 0.6}, "Ti": {"effective_coordination_number": 4.5, "oxygen_bond_angstrom": 1.883, "share_of_its_oxygens_on_Si": 0.38, "share_of_its_oxygens_on_Hf": 0.43}}, "Si_O_Si_bridges": 43, "oxygens_on_one_Si": 10, "O_O_bonds": 0}, "structure_from_the_learned_potentials": {"cell_angstrom": [10.5, 10.5, 29.0], "elements": "Si Si Si O O Si O Si O O O O O Si O Si O Si O O O Si O O Si O O O O O Si Si Si O Si Si O Si O O O O Si O Si O O O O O Si Si O O O Si Si O O O Si O O Si O O O O O O O O Hf O O O Hf O O O O O O O O O O O Hf Hf O O O O Hf O Hf Hf Hf Hf Hf O O O O Hf O Hf O Hf Hf O O O O Hf O O Hf O Hf Hf Hf O O Hf Hf O Hf Hf O O O O Hf O O O O O O O O O Ti O O O Eu Ti Eu O O O O O O Ti Ti O O Ti Ti O O O O", "tags": "10000010011110101010001000001111110011000001101000111111111011110110100012221221221222211111122111212121121212221121112221122111221221211122122111111111111111111111111", "positions_angstrom": [[5.967, 3.349, 11.932], [4.351, 6.326, 8.829], [2.448, 8.462, 7.98], [2.838, 4.144, 6.14], [7.627, 9.33, 5.282], [5.653, 1.527, 7.729], [5.096, 0.791, 9.07], [7.677, 0.293, 5.977], [6.146, 0.677, 6.41], [0.266, 7.848, 14.632], [8.612, 5.266, 11.953], [3.876, 6.148, 10.376], [10.129, 1.131, 14.256], [7.079, 5.138, 6.082], [7.396, 9.748, 10.854], [1.261, 4.443, 6.39], [2.028, 4.247, 10.415], [0.442, 7.311, 6.331], [4.942, 9.102, 10.602], [1.574, 8.473, 6.597], [0.241, 3.421, 5.589], [9.214, 2.897, 5.905], [6.28, 4.431, 13.093], [8.537, 1.519, 5.246], [8.112, 7.9, 5.912], [5.745, 7.101, 8.671], [7.882, 7.853, 7.533], [10.353, 6.924, 7.782], [9.846, 3.862, 10.043], [9.568, 0.07, 11.962], [0.083, 7.61, 9.265], [8.924, 10.11, 10.506], [6.825, 5.139, 14.439], [0.346, 6.227, 10.092], [7.291, 6.694, 8.522], [4.309, 4.074, 6.818], [5.84, 9.635, 13.101], [8.187, 6.768, 11.545], [3.362, 9.729, 8.328], [4.557, 2.524, 7.131], [8.149, 4.062, 5.521], [8.451, 0.153, 7.394], [8.473, 1.536, 8.263], [9.618, 8.854, 9.743], [4.098, 10.198, 9.712], [7.405, 5.312, 7.674], [1.488, 8.393, 9.264], [3.285, 7.091, 7.894], [7.002, 2.208, 8.333], [9.685, 7.836, 5.478], [6.2, 8.978, 11.642], [8.803, 3.805, 11.286], [8.095, 6.653, 9.902], [4.661, 3.724, 11.048], [4.763, 2.593, 17.919], [10.238, 1.43, 12.658], [2.265, 0.213, 12.205], [9.031, 1.012, 9.691], [1.267, 1.514, 12.16], [4.376, 4.826, 8.253], [3.399, 4.771, 11.129], [9.353, 7.733, 12.107], [6.823, 1.137, 15.152], [0.685, 4.695, 9.594], [0.984, 4.418, 8.009], [2.967, 0.221, 10.737], [3.428, 0.454, 13.323], [9.368, 2.627, 7.503], [9.375, 1.459, 16.467], [7.318, 6.586, 5.348], [1.026, 5.926, 5.752], [5.529, 4.662, 5.893], [1.231, 9.942, 19.604], [3.788, 6.432, 21.932], [6.275, 1.186, 23.691], [3.788, 9.932, 21.933], [6.098, 2.814, 19.552], [6.317, 6.433, 21.734], [1.07, 6.428, 21.755], [5.256, 4.617, 20.112], [6.274, 4.684, 23.688], [3.475, 1.179, 23.752], [7.883, 4.863, 19.388], [8.714, 8.18, 23.754], [1.029, 4.679, 23.711], [6.275, 8.189, 23.684], [9.044, 2.926, 21.939], [8.541, 9.317, 14.305], [6.281, 9.905, 19.632], [3.816, 8.432, 18.343], [4.968, 10.186, 18.167], [9.779, 3.101, 18.471], [0.066, 4.843, 20.211], [6.316, 9.939, 21.73], [2.326, 6.43, 23.334], [10.283, 8.235, 20.1], [9.314, 8.14, 18.328], [8.289, 4.432, 17.429], [10.162, 1.177, 22.234], [3.309, 1.102, 17.603], [7.567, 9.931, 23.319], [5.098, 8.133, 19.987], [1.071, 9.931, 21.753], [3.24, 6.51, 18.115], [2.295, 4.421, 19.163], [2.326, 2.928, 23.334], [5.658, 6.191, 14.917], [10.159, 4.677, 22.237], [1.657, 2.018, 16.754], [7.567, 6.43, 23.321], [2.326, 9.93, 23.335], [9.044, 9.928, 21.937], [2.286, 1.319, 19.344], [5.126, 1.195, 20.178], [6.319, 2.929, 21.731], [0.981, 3.098, 19.657], [4.468, 1.282, 15.701], [7.549, 0.968, 19.596], [7.567, 2.927, 23.32], [3.474, 8.18, 23.75], [4.906, 4.682, 22.215], [1.525, 6.258, 19.568], [6.476, 6.206, 19.583], [1.072, 2.924, 21.752], [3.79, 2.931, 21.935], [9.132, 1.214, 18.463], [4.435, 5.912, 16.599], [2.423, 9.775, 17.755], [4.905, 8.184, 22.213], [4.907, 1.182, 22.214], [7.21, 2.695, 17.743], [1.03, 8.181, 23.711], [8.713, 4.677, 23.752], [8.587, 6.602, 17.024], [10.16, 8.18, 22.236], [7.521, 8.129, 19.278], [10.37, 1.139, 20.114], [2.521, 5.744, 15.481], [1.031, 1.181, 23.711], [8.717, 1.176, 23.753], [0.444, 6.833, 17.95], [9.044, 6.429, 21.942], [3.473, 4.681, 23.749], [9.95, 4.117, 16.134], [5.136, 0.682, 13.872], [7.29, 3.269, 10.981], [3.165, 4.976, 12.721], [9.432, 2.786, 12.372], [0.268, 6.14, 15.86], [0.336, 2.499, 15.663], [7.169, 7.772, 15.611], [6.734, 7.445, 11.939], [10.237, 9.96, 18.202], [7.073, 3.987, 15.615], [5.006, 7.851, 16.728], [1.445, 3.38, 14.422], [5.651, 1.96, 12.727], [2.942, 4.353, 14.419], [5.714, 2.601, 16.263], [2.356, 8.237, 19.831], [8.055, 9.572, 16.896], [8.39, 0.247, 15.449], [10.19, 8.812, 13.317], [8.098, 6.122, 14.44], [6.081, 5.505, 17.694], [4.421, 3.913, 15.558], [1.35, 9.442, 12.624]]}, "structure_after_r2SCAN": {"cell_angstrom": [10.5, 10.5, 29.0], "elements": "Si Si Si O O Si O Si O O O O O Si O Si O Si O O O Si O O Si O O O O O Si Si Si O Si Si O Si O O O O Si O Si O O O O O Si Si O O O Si Si O O O Si O O Si O O O O O O O O Hf O O O Hf O O O O O O O O O O O Hf Hf O O O O Hf O Hf Hf Hf Hf Hf O O O O Hf O Hf O Hf Hf O O O O Hf O O Hf O Hf Hf Hf O O Hf Hf O Hf Hf O O O O Hf O O O O O O O O O Ti O O O Eu Ti Eu O O O O O O Ti Ti O O Ti Ti O O O O", "tags": "10000010011110101010001000001111110011000001101000111111111011110110100012221221221222211111122111212121121212221121112221122111221221211122122111111111111111111111111", "positions_angstrom": [[5.928, 3.253, 11.798], [4.351, 6.326, 8.829], [2.448, 8.462, 7.98], [2.838, 4.144, 6.14], [7.627, 9.33, 5.282], [5.653, 1.527, 7.729], [5.111, 0.782, 9.064], [7.677, 0.293, 5.977], [6.146, 0.677, 6.41], [0.196, 7.976, 14.649], [8.562, 5.192, 11.863], [3.868, 6.131, 10.37], [10.129, 1.141, 14.203], [7.079, 5.138, 6.082], [7.392, 9.744, 10.871], [1.261, 4.443, 6.39], [2.019, 4.206, 10.378], [0.442, 7.311, 6.331], [4.932, 9.114, 10.611], [1.574, 8.473, 6.597], [0.241, 3.421, 5.589], [9.214, 2.897, 5.905], [6.203, 4.349, 12.948], [8.537, 1.519, 5.246], [8.112, 7.9, 5.912], [5.745, 7.101, 8.671], [7.882, 7.853, 7.533], [10.353, 6.924, 7.782], [9.845, 3.81, 10.003], [9.596, 0.058, 11.915], [0.079, 7.588, 9.274], [8.915, 10.094, 10.486], [6.729, 5.111, 14.267], [0.34, 6.196, 10.084], [7.291, 6.694, 8.522], [4.309, 4.074, 6.818], [5.832, 9.548, 13.139], [8.174, 6.719, 11.544], [3.362, 9.729, 8.328], [4.557, 2.524, 7.131], [8.149, 4.062, 5.521], [8.451, 0.153, 7.394], [8.473, 1.536, 8.263], [9.61, 8.838, 9.734], [4.102, 10.204, 9.704], [7.405, 5.312, 7.674], [1.487, 8.37, 9.264], [3.285, 7.091, 7.894], [7.002, 2.208, 8.333], [9.685, 7.836, 5.478], [6.194, 8.959, 11.642], [8.768, 3.74, 11.211], [8.099, 6.657, 9.892], [4.634, 3.658, 10.913], [4.661, 2.518, 17.797], [10.238, 1.425, 12.607], [2.25, 0.199, 12.147], [9.029, 1.002, 9.682], [1.27, 1.52, 12.135], [4.376, 4.826, 8.253], [3.4, 4.72, 11.063], [9.37, 7.66, 12.081], [6.739, 1.198, 15.035], [0.673, 4.665, 9.584], [0.984, 4.418, 8.009], [2.958, 0.255, 10.689], [3.388, 0.398, 13.285], [9.368, 2.627, 7.503], [9.276, 1.476, 16.375], [7.318, 6.586, 5.348], [1.026, 5.926, 5.752], [5.529, 4.662, 5.893], [1.145, 9.888, 19.432], [3.749, 6.389, 21.761], [6.236, 1.143, 23.52], [3.749, 9.889, 21.763], [5.959, 2.72, 19.398], [6.278, 6.39, 21.564], [1.031, 6.385, 21.585], [5.294, 4.579, 19.947], [6.235, 4.64, 23.518], [3.436, 1.135, 23.581], [8.026, 5.267, 19.157], [8.676, 8.137, 23.584], [0.99, 4.636, 23.541], [6.236, 8.146, 23.514], [9.005, 2.882, 21.769], [8.504, 9.394, 14.1], [6.193, 9.866, 19.466], [3.721, 8.403, 18.187], [4.855, 10.145, 18.023], [9.697, 3.05, 18.38], [0.05, 4.796, 20.063], [6.278, 9.896, 21.56], [2.288, 6.386, 23.164], [10.223, 8.173, 19.932], [9.243, 8.071, 18.172], [8.16, 4.546, 17.301], [10.123, 1.134, 22.064], [3.22, 1.042, 17.444], [7.529, 9.887, 23.148], [5.04, 8.092, 19.817], [1.032, 9.887, 21.583], [3.213, 6.467, 17.99], [2.219, 4.372, 18.947], [2.287, 2.885, 23.164], [5.552, 6.147, 14.742], [10.12, 4.634, 22.066], [1.599, 2.032, 16.607], [7.528, 6.387, 23.151], [2.287, 9.886, 23.165], [9.005, 9.885, 21.767], [2.19, 1.267, 19.164], [5.018, 1.116, 20.029], [6.28, 2.885, 21.561], [0.92, 3.059, 19.493], [4.394, 1.248, 15.587], [7.419, 0.957, 19.381], [7.528, 2.883, 23.15], [3.436, 8.136, 23.58], [4.867, 4.639, 22.045], [1.468, 6.202, 19.406], [6.39, 6.254, 19.427], [1.033, 2.88, 21.582], [3.751, 2.888, 21.765], [9.062, 1.184, 18.35], [4.4, 5.923, 16.459], [2.323, 9.733, 17.589], [4.866, 8.14, 22.042], [4.868, 1.139, 22.044], [7.099, 2.808, 17.656], [0.992, 8.138, 23.541], [8.674, 4.633, 23.582], [8.524, 6.673, 16.756], [10.121, 8.137, 22.066], [7.445, 8.183, 19.076], [10.306, 1.076, 19.963], [2.554, 5.805, 15.336], [0.992, 1.138, 23.541], [8.678, 1.133, 23.583], [0.379, 6.757, 17.804], [9.006, 6.386, 21.772], [3.435, 4.638, 23.579], [9.776, 4.114, 16.071], [5.1, 0.656, 13.823], [7.271, 3.183, 10.877], [3.17, 4.89, 12.656], [9.384, 2.743, 12.323], [0.253, 6.083, 15.667], [0.217, 2.536, 15.594], [7.064, 7.844, 15.32], [6.724, 7.423, 11.906], [10.127, 9.9, 18.053], [6.983, 3.996, 15.467], [4.938, 7.836, 16.585], [1.229, 3.592, 14.371], [5.608, 1.851, 12.562], [2.871, 4.334, 14.351], [5.666, 2.619, 16.161], [2.287, 8.203, 19.664], [7.946, 9.622, 16.688], [8.326, 0.283, 15.305], [10.173, 8.835, 13.234], [7.992, 6.105, 14.191], [6.053, 5.477, 17.544], [4.337, 3.879, 15.487], [1.342, 9.414, 12.517]]}, "run_times": ["melt and quench of 2 cells with the learned potential PET-MAD, 64 runs (167 atoms): 2,162 to 5,588 s each on 4 vCPUs (AMD EPYC, Intel Xeon).", "r²SCAN relaxation in VASP, 128 runs (167 atoms): 905 to 18,581 s each on 16 vCPUs (AMD EPYC, Intel Xeon).", "HSE06 single point in VASP, 4 runs (167 atoms): 1,545 to 2,309 s each on 16 vCPUs (AMD EPYC)."]}